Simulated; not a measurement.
{"formula": "C6H4AgN5", "space_group": "P-1", "property": "Seebeck coefficient against doping and temperature", "of": {"carriers": "electrons"}, "method": {"name": "Boltzmann equation at a constant relaxation time, on r²SCAN's bands with spin–orbit coupling and without rVV10", "program": "The DFT code and BoltzTraP2 26.3.1", "known_error": "In our only tests with gaps over 1 eV in r²SCAN, on three oxides and TiCoSb, whose gaps reach 2.2 eV, it fell short of all 14 measured coefficients, typically by a third."}, "notes": ["BoltzTraP2 interpolated the bands from 103 k-points that symmetry leaves distinct, and misses further points near the edges by about 1 meV.", "Each mass is that of one parabolic band with as many electrons and the same conductivity or Seebeck coefficient.", "The values without an axis are for grains of all orientations side by side. In so low a symmetry the axes are the conductivity's principal ones, which are found anew at each doping and temperature.", "While one sign of carrier conducts, the coefficient depends on how the relaxation time changes with energy, and not on its length. The second set of values has scattering in proportion to the density of states, which in doped crystals missed measurements by more, nearly always falling short, and sometimes had the wrong sign.", "The highest power factor is sought among the dopings of 10¹⁷ to 10²¹ per cm³ that give the coefficient the carriers' own sign, and leave the Fermi level within 0.5 eV of the gap.", "Doping only moves the Fermi level in the static crystal's bands, which is crude at 10²¹ per cm³. Phonon drag and polarons are left out, and whether the crystal can be so doped or so heated isn't calculated.", "The remaining notes are on the crystal's structure and ground state.", "The gap in r²SCAN+rVV10 is typically 20 to 30% too narrow, by our tests."], "caution": "Some of these results are doubtful; see the notes after them.", "structure": {"cell": {"a": 6.23, "b": 7.463, "c": 7.937, "alpha": 77.89, "beta": 77.11, "gamma": 67.68}, "sites": [["Ag", "2i", 0.2204, 0.1534, 0.4001], ["C", "2i", 0.008, 0.2815, 0.9505], ["C", "2i", 0.1168, 0.5667, 0.1659], ["C", "2i", 0.12, 0.8022, 0.8978], ["C", "2i", 0.2237, 0.4579, 0.6633], ["C", "2i", 0.2516, 0.2236, 0.9207], ["C", "2i", 0.3616, 0.3111, 0.7734], ["N", "2i", 0.0123, 0.478, 0.3046], ["N", "2i", 0.0296, 0.9153, 0.7568], ["N", "2i", 0.2118, 0.9505, 0.6499], ["N", "2i", 0.3501, 0.7689, 0.8798], ["N", "2i", 0.4024, 0.8628, 0.724], ["H", "2i", 0.3074, 0.5098, 0.1412], ["H", "2i", 0.301, 0.5317, 0.547], ["H", "2i", 0.3521, 0.1131, 1.013], ["H", "2i", 0.4483, 0.7342, 0.2543]], "relaxed_in": "r²SCAN+rVV10", "starting_structure": "a measured one from the Crystallography Open Database"}, "values": {"net_doping_per_cm3": [1e+18, 1e+19, 1e+20, 1e+21], "seebeck_coefficient_microvolt_per_K": {"300 K": [-706, -508, -310, -113], "600 K": [-748, -550, -351, -147], "900 K": [-772, -574, -375, -172]}, "seebeck_coefficient_with_scattering_by_density_of_states_microvolt_per_K": {"300 K": [-663, -465, -269, -86], "600 K": [-730, -532, -334, -135], "900 K": [-764, -566, -367, -168]}, "seebeck_coefficient_by_axis_microvolt_per_K": {"best conducting": {"300 K": [-704, -505, -308, -113], "600 K": [-749, -550, -351, -148], "900 K": [-770, -571, -372, -169]}, "second": {"300 K": [-709, -510, -312, -108], "600 K": [-740, -542, -343, -136], "900 K": [-762, -563, -364, -161]}, "third": {"300 K": [-711, -513, -316, -124], "600 K": [-764, -566, -367, -167], "900 K": [-803, -604, -406, -207]}}, "conductivity_over_relaxation_time_1e18_per_ohm_m_s": {"300 K": [0.0043, 0.043, 0.42, 3.3], "600 K": [0.0024, 0.024, 0.24, 2.0], "900 K": [0.0016, 0.016, 0.16, 1.4]}, "conductivity_over_relaxation_time_by_axis_1e18_per_ohm_m_s": {"best conducting": {"300 K": [0.0073, 0.073, 0.71, 5.6], "600 K": [0.0041, 0.041, 0.41, 3.4], "900 K": [0.0028, 0.028, 0.27, 2.4]}, "second": {"300 K": [0.0041, 0.041, 0.41, 3.3], "600 K": [0.0023, 0.023, 0.22, 1.9], "900 K": [0.0015, 0.015, 0.14, 1.2]}, "third": {"300 K": [0.0015, 0.015, 0.14, 1.2], "600 K": [0.0009, 0.009, 0.089, 0.77], "900 K": [0.00067, 0.0067, 0.067, 0.6]}}, "fermi_level_above_the_conduction_band_bottom_eV": {"300 K": [-0.16, -0.1, -0.04, 0.03], "600 K": [-0.38, -0.26, -0.14, -0.01], "900 K": [-0.61, -0.43, -0.25, -0.06]}, "conductivity_mass_in_electron_masses": {"300 K": [6.5, 6.5, 6.7, 8.5], "600 K": [12, 12, 12, 14], "900 K": [17, 17, 17, 20]}, "seebeck_mass_in_electron_masses": {"300 K": [5.2, 5.2, 5.1, 4.2], "600 K": [3.6, 3.6, 3.5, 3.0], "900 K": [2.9, 2.9, 2.8, 2.5]}, "highest_power_factor_over_relaxation_time_1e10_W_per_m_K2_s": {"300 K": 5.7, "600 K": 4.9, "900 K": 4.3}, "doping_at_that_power_factor_per_cm3": {"300 K": 4e+20, "600 K": 5e+20, "900 K": 7e+20}, "seebeck_coefficient_at_that_power_factor_microvolt_per_K": {"300 K": -192, "600 K": -203, "900 K": -200}, "gap_of_these_bands_eV": 2.87}, "ground_state": {"method": "r²SCAN+rVV10", "program": "dft", "energy_above_hull_meV_per_atom": 303, "magnetic_order": "none"}, "notes_on_the_results": {"notes": ["The electrons are so heavy that they may hop rather than move in bands, which the calculation assumes.", "The bands have a gap of 2.87 eV, against a gap of 2.89 eV without spin–orbit coupling.", "Within 0.3 eV of their bottom, the conduction bands have minima at a point near k = (−0.26, 0.02, 0.4) (2 valleys) and at the zone-boundary point k = (0.5, 0, 0.5) (one valley, 0.17 eV higher). Here k is in the reciprocal axes of the conventional cell. Valleys with a barrier of under 15 meV between them count as one.", "The remaining notes are on the crystal's structure and ground state.", "Its volume ends 7% smaller than in the measured structure from which it began. The calculation leaves out thermal and zero-point expansion."]}, "run_times": {"this_property": ["r²SCAN single point, 2 runs (32 atoms): 6 s (36 k-points) and 12 s (120 k-points) on 16 vCPUs (AMD EPYC).", "r²SCAN single point with band energies, 3 runs (32 atoms, 36 k-points): from 9 s (bands at 45 k-points) to 16 s (bands at 129 k-points) on 16 vCPUs (AMD EPYC), summing to 34 s.", "r²SCAN+SOC single point with band energies, 2 runs (32 atoms, 36 k-points): 37 s (bands at 62 k-points) and 69 s (bands at 81 k-points) on 16 vCPUs.", "BoltzTraP2, band interpolation and Boltzmann transport (32 atoms, 13 bands, 103 irreducible k-points): 4 s on 4 vCPUs (Intel Xeon).", "BoltzTraP2, band interpolation and search for valleys (32 atoms, 13 bands, 103 irreducible k-points): 2 s on 4 vCPUs (Intel Xeon).", "Together these used 43 vCPU-minutes."]}}